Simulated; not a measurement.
{"formula": "K2CeAlSi4O12", "space_group": "C2/c", "property": "Bader charges", "method": {"name": "r²SCAN+U (U = 1 eV on Ce), with Bader's analysis of the density", "program": "our DFT code", "known_error": "In our tests on over 100 crystals, our DFT code's and VASP's mean charges of an element differed by 0.01 e in the median, and by about 0.3 e at most, in perchlorates, where our DFT code's match a calculation with all the electrons."}, "notes": ["Sites are numbered by element in the order of the structure's list, and are given only where an element's atoms differ by 0.05 e or more.", "A Bader charge is not an oxidation state: in a salt it's usually smaller, and in an alloy it also counts how the atoms share the space.", "Our own script averages the atoms' charges, and gives any maximum of the density on a bond between two like atoms of a non-metal or metalloid to those atoms.", "The remaining notes are on the crystal's structure and ground state.", "In our tests on UO₂, CeO₂ and CeF₃, the gap in r²SCAN+U was about 1 to 3 eV too narrow (against the measured gaps in Chen and Kaltsoyannis, J. Phys. Chem. C 126, 11426, 2022; Lukens et al., Chemical Science, 2023; and Itoh et al., Journal of Luminescence, 2009).", "r²SCAN+U can choose the wrong magnetic order, or give one to a crystal that really has none."], "caution": "The crystal's structure or ground state is in some doubt; see the notes after the results.", "structure": {"cell": {"a": 26.852, "b": 7.381, "c": 14.95, "beta": 123.52}, "sites": [["K", "8f", 0.039, 0.2352, 0.4674], ["K", "8f", 0.1929, 0.0056, 0.9736], ["Ce", "8f", 0.2305, 0.2094, 0.7509], ["Al", "8f", 0.0714, 0.1848, 0.7294], ["Si", "8f", 0.0606, 0.2637, 0.9219], ["Si", "8f", 0.1174, 0.149, 0.1597], ["Si", "8f", 0.1577, 0.4818, 0.2915], ["Si", "8f", 0.162, 0.4655, 0.5025], ["O", "8f", 0.0091, 0.2997, 0.6272], ["O", "8f", 0.0719, 0.1452, 0.8444], ["O", "8f", 0.0749, 0.0198, 0.1763], ["O", "8f", 0.0887, 0.1426, 0.0307], ["O", "8f", 0.0926, 0.4611, 0.948], ["O", "8f", 0.1096, 0.3565, 0.1897], ["O", "8f", 0.1362, 0.3079, 0.7676], ["O", "8f", 0.1654, 0.4, 0.3997], ["O", "8f", 0.168, 0.2862, 0.5685], ["O", "8f", 0.1864, 0.0904, 0.2264], ["O", "8f", 0.2094, 0.3752, 0.0665], ["O", "8f", 0.2216, 0.4847, 0.3056]], "relaxed_in": "r²SCAN+U (U = 1 eV on Ce)", "starting_structure": "a calculated one from the Materials Project"}, "values": {"mean_charges_e": {"K": 0.9, "Ce": 2.24, "Al": 2.58, "Si": 3.33, "O": -1.66}, "charges_of_unlike_sites_e": {"O1": -1.69, "O2": -1.7, "O3": -1.7, "O4": -1.7, "O5": -1.7, "O6": -1.7, "O7": -1.69, "O8": -1.7, "O9": -1.59, "O10": -1.59, "O11": -1.6, "O12": -1.57}, "mean_basin_volumes_Å3": {"K": 22.0, "Ce": 17.9, "Al": 3.5, "Si": 2.8, "O": 18.3}}, "ground_state": {"method": "r²SCAN+U", "program": "our DFT code", "energy_above_hull_meV_per_atom": 0, "magnetic_order": "ferromagnetic", "kind_of_order_is_decided_in_this_method": false}, "notes_on_the_results": {"notes": ["The basins leave out 4% of the cell, where the density is under 0.001 electrons per bohr³.", "The remaining notes are on the crystal's structure and ground state.", "The magnetic order is undecided, since the lowest states are too close to rank with confidence."]}, "run_times": {"this_property": ["Our DFT code, r²SCAN+U single point with Bader charges (80 atoms, 40 k-points, spin-polarised): 6.3 min on 16 vCPUs (AMD EPYC)."]}}